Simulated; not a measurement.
{"material": "amorphous SiO₂/largely crystalline HfO₂ with an oxide layer of 50% Eu and 50% Zr", "family": "dipole layers between amorphous silica and largely crystalline hafnia", "design": {"dopant": "Zr", "codopant": "Eu", "share": 50}, "added_cations_1e14_per_cm2": {"Eu": 3.63, "Zr": 3.63}, "method": "Learned potentials made this structure. NEP89 quenched the two films, and PET-MAD relaxed them, and then, with every mass set to 25 u, melted the middle of the stack at 5000 K, held it at 3200 K for 4.5 ps, cooled it to 1400 K in 9 ps and then to 100 K, and relaxed it. r²SCAN in VASP at 420 eV (PAW, Γ point, dipole correction) then relaxed it for up to 12 steps, towards 0.12 eV/Å. Atoms tagged 0 stayed where the potentials put them, and those tagged 2 moved as one body. A threshold shift is the vacuum step of a blank, which is the same stack with a layer of HfO₂, less this stack's. The learned potential is poor for open 4f shells, so it melted Y in place of Eu, and only the DFT relaxation tells the two apart. There Eu is trivalent, with its 4f electrons held in the core, so their levels are left out of the gap. Our DFT code has no PAW file of Eu, Gd or Yb with 4f in the core, so VASP calculated these cells. The undoped ones are our DFT code's.", "check_against_measurements": "This method missed its check: for six elements, differences between mean shifts were 0.32 V off, where 0.25 was allowed and predicting no change gives 0.44. That supports a large change's direction, and not its size. The other quantities are unchecked. No measured shift was compared for Eu. No measured shift was compared for Zr.", "limits": "There is no silicon channel, gate metal or fixed charge, and the layer was put at the interface by hand. The potentials have no explicit long-range electrostatics. PET-MAD's energies favour large dipoles more than r²SCAN's do, so it probably exaggerates differences between layers. The slab's free faces can set its gap. The melt's height is fixed by an assumed volume for each oxide, which the added thickness mostly repeats.", "note": "This is one small glass. Its step scatters from glass to glass by 0.6 to 1.2 V, depending on the layer, so only the mean of many is a prediction. A state's shares are of its weight inside VASP's PAW spheres, and another division would give other shares.", "zero_of_the_shifts": "The blank only adds HfO₂ to HfO₂, which should shift nothing, yet its vacuum step lies 0.26 ± 0.05 V from that of the stack with no layer, for an unknown cause. So the zero of these shifts is unsure by about that much, and those from the blank were mostly more negative than the measured ones.", "threshold_shift_of_all_cells_V": {"mean": -0.274, "standard_error": 0.07, "cells": 127, "mean_from_the_stack_with_no_layer": -0.013}, "r2SCAN": {"vacuum_step_hafnia_less_silica_eV": -1.736, "slab_gap_eV": 3.937, "highest_filled_state_shares": {"Si": 0.0, "O": 0.95, "Hf": 0.03, "Eu": 0.01, "Zr": 0.01}, "lowest_empty_state_shares": {"Si": 0.0, "O": 0.17, "Hf": 0.81, "Eu": 0.01, "Zr": 0.01}, "threshold_shift_V": 0.11, "largest_force_left_eV_per_angstrom": 0.171, "dopants": {"Eu": {"effective_coordination_number": 5.58, "oxygen_bond_angstrom": 2.314, "share_of_its_oxygens_on_Si": 0.45, "share_of_its_oxygens_on_Hf": 0.64}, "Zr": {"effective_coordination_number": 4.38, "oxygen_bond_angstrom": 2.014, "share_of_its_oxygens_on_Si": 0.42, "share_of_its_oxygens_on_Hf": 0.58}}, "Si_O_Si_bridges": 40, "oxygens_on_one_Si": 16, "O_O_bonds": 0}, "structure_from_the_learned_potentials": {"cell_angstrom": [10.5, 10.5, 29.0], "elements": "Si Si O O Si O O Si O Si Si Si O O O O Si Si O O O O Si O O O O O Si O Si O O O O O Si O Si O Si O O O O O O O O O Si O Si Si Si Si O Si O O O O O Si Si O O O O O O Si O O O O O O Hf O O O O O Hf O O Hf O Hf O O Hf O O O Hf Hf O Hf Hf O O Hf O O O O Hf Hf O Hf Hf Hf O O O O Hf O O O O O O O Hf O Hf Hf O O Hf O O O O Hf Hf Hf O Hf O O O O Eu O O O Eu O Eu O O Zr O O Zr Zr O O Zr O O Eu", "tags": "1001111011100101110100101010010110101001110001111110100011100001001110101122122121122222211111211212222112122221212111122211111121222121212111221111111111111111111111", "positions_angstrom": [[4.298, 6.201, 14.752], [10.06, 7.42, 6.187], [2.42, 7.739, 7.326], [3.631, 8.102, 9.65], [2.316, 1.261, 15.926], [8.097, 3.578, 10.449], [6.218, 5.38, 10.096], [6.4, 3.985, 6.734], [5.671, 10.396, 10.658], [1.026, 2.588, 10.863], [8.454, 2.291, 11.317], [7.18, 6.887, 5.881], [9.618, 8.591, 7.239], [10.25, 5.616, 12.145], [2.889, 2.609, 8.25], [0.901, 9.403, 9.819], [9.112, 6.511, 11.401], [7.611, 4.798, 9.511], [6.654, 5.325, 5.791], [9.735, 7.994, 11.248], [2.307, 5.9, 5.53], [6.117, 7.909, 5.15], [4.926, 4.979, 10.999], [0.992, 3.598, 6.724], [4.039, 4.146, 9.918], [8.722, 7.001, 5.321], [7.712, 7.49, 14.971], [6.251, 1.048, 8.298], [8.091, 9.01, 7.604], [3.749, 7.662, 15.291], [3.432, 8.661, 8.176], [1.872, 1.23, 10.439], [1.804, 3.381, 12.026], [0.709, 1.144, 8.171], [5.151, 4.062, 12.281], [4.889, 4.062, 7.303], [7.173, 6.325, 13.887], [2.571, 5.163, 8.004], [4.986, 8.916, 5.775], [0.62, 9.966, 12.409], [1.601, 0.203, 9.167], [1.951, 2.357, 14.8], [0.806, 8.001, 5.283], [0.138, 6.085, 6.948], [6.625, 2.439, 6.152], [6.301, 9.723, 13.206], [7.988, 1.052, 10.42], [7.552, 4.872, 14.476], [7.825, 6.581, 12.424], [8.689, 5.969, 9.911], [3.436, 7.757, 11.204], [2.778, 10.134, 8.168], [0.627, 8.817, 11.325], [1.266, 2.675, 8.059], [3.678, 4.028, 8.37], [6.469, 0.862, 6.673], [4.071, 6.303, 11.431], [5.101, 10.199, 12.194], [7.796, 2.267, 12.791], [7.447, 4.266, 7.933], [7.717, 10.283, 6.617], [4.834, 8.659, 7.382], [3.55, 8.438, 5.089], [6.848, 0.246, 9.619], [1.484, 5.181, 6.778], [7.299, 7.582, 7.367], [0.68, 3.357, 9.456], [7.674, 9.446, 9.092], [10.085, 2.144, 11.606], [5.354, 0.035, 5.748], [4.085, 8.918, 12.101], [2.321, 7.546, 5.711], [0.068, 9.08, 16.775], [8.002, 4.298, 20.198], [3.626, 4.365, 23.86], [6.071, 7.86, 23.908], [7.207, 0.932, 20.35], [6.39, 6.108, 22.096], [7.507, 0.86, 22.376], [0.993, 4.196, 17.908], [3.67, 6.104, 21.9], [3.767, 2.928, 18.39], [5.104, 8.294, 19.488], [8.924, 9.607, 21.899], [7.508, 4.359, 22.382], [8.878, 7.86, 23.857], [3.624, 0.86, 23.851], [2.259, 7.857, 22.378], [6.066, 0.855, 23.901], [4.774, 2.287, 20.052], [3.887, 1.102, 16.232], [5.087, 4.333, 20.117], [3.269, 9.55, 19.538], [7.619, 7.886, 20.155], [8.872, 0.862, 23.852], [1.434, 1.455, 17.331], [1.998, 8.509, 16.033], [10.172, 6.107, 23.485], [2.694, 7.55, 20.172], [2.259, 4.359, 22.382], [4.924, 9.606, 23.479], [6.389, 2.61, 22.094], [1.144, 9.608, 22.098], [9.939, 3.993, 16.66], [9.068, 10.136, 14.534], [6.07, 4.355, 23.911], [10.427, 1.83, 19.524], [8.918, 2.613, 21.9], [4.921, 6.106, 23.487], [2.256, 0.86, 22.38], [3.669, 2.616, 21.901], [5.272, 4.384, 17.804], [7.511, 7.857, 22.381], [8.43, 2.412, 19.573], [1.14, 6.107, 22.09], [2.831, 1.138, 20.156], [6.376, 9.502, 17.15], [8.945, 5.616, 17.422], [8.411, 6.122, 19.451], [8.876, 4.365, 23.857], [3.672, 9.605, 21.895], [1.139, 2.608, 22.09], [5.04, 0.372, 19.043], [6.805, 1.02, 15.455], [3.745, 5.896, 18.417], [2.067, 4.38, 20.228], [5.626, 1.28, 17.062], [1.279, 9.647, 19.322], [10.171, 9.607, 23.487], [4.672, 6.33, 20.103], [0.821, 7.856, 23.907], [0.815, 0.86, 23.909], [4.921, 2.608, 23.486], [6.34, 6.038, 18.537], [0.819, 4.356, 23.908], [10.299, 6.59, 19.502], [3.628, 7.858, 23.85], [6.861, 9.645, 19.339], [10.17, 2.608, 23.484], [1.584, 6.09, 18.938], [6.318, 2.606, 18.636], [1.718, 2.706, 19.134], [6.395, 9.606, 22.088], [8.918, 6.11, 21.899], [8.773, 2.795, 17.693], [8.561, 10.323, 18.557], [9.75, 7.166, 16.032], [1.756, 10.392, 15.236], [4.376, 1.007, 12.756], [3.108, 5.31, 14.085], [3.559, 2.913, 13.178], [1.836, 7.668, 11.623], [5.039, 7.675, 17.243], [0.933, 7.56, 14.483], [3.28, 9.016, 17.581], [1.11, 5.824, 13.568], [9.381, 2.662, 15.121], [10.498, 5.218, 15.084], [7.484, 2.875, 14.661], [0.005, 10.491, 18.203], [4.928, 5.623, 16.144], [5.883, 3.184, 16.225], [7.305, 9.632, 14.866], [5.565, 6.525, 13.794], [1.382, 6.882, 17.123], [0.12, 0.927, 13.809]]}, "structure_after_r2SCAN": {"cell_angstrom": [10.5, 10.5, 29.0], "elements": "Si Si O O Si O O Si O Si Si Si O O O O Si Si O O O O Si O O O O O Si O Si O O O O O Si O Si O Si O O O O O O O O O Si O Si Si Si Si O Si O O O O O Si Si O O O O O O Si O O O O O O Hf O O O O O Hf O O Hf O Hf O O Hf O O O Hf Hf O Hf Hf O O Hf O O O O Hf Hf O Hf Hf Hf O O O O Hf O O O O O O O Hf O Hf Hf O O Hf O O O O Hf Hf Hf O Hf O O O O Eu O O O Eu O Eu O O Zr O O Zr Zr O O Zr O O Eu", "tags": "1001111011100101110100101010010110101001110001111110100011100001001110101122122121122222211111211212222112122221212111122211111121222121212111221111111111111111111111", "positions_angstrom": [[4.511, 5.798, 14.464], [10.06, 7.42, 6.187], [2.42, 7.739, 7.326], [3.708, 8.037, 9.607], [2.671, 0.858, 15.676], [8.103, 3.608, 10.47], [6.23, 5.41, 10.067], [6.4, 3.985, 6.734], [5.682, 10.29, 10.589], [0.994, 2.617, 10.849], [8.466, 2.269, 11.265], [7.18, 6.887, 5.881], [9.618, 8.591, 7.239], [10.408, 5.49, 11.798], [2.889, 2.609, 8.25], [0.926, 9.383, 9.724], [9.228, 6.442, 11.261], [7.616, 4.797, 9.486], [6.654, 5.325, 5.791], [9.779, 7.95, 11.138], [2.307, 5.9, 5.53], [6.117, 7.909, 5.15], [4.984, 4.894, 10.962], [0.992, 3.598, 6.724], [4.07, 4.075, 9.902], [8.722, 7.001, 5.321], [7.538, 7.219, 14.999], [6.251, 1.048, 8.298], [8.091, 9.01, 7.604], [4.091, 7.294, 14.978], [3.432, 8.661, 8.176], [1.879, 1.262, 10.44], [1.79, 3.454, 11.987], [0.709, 1.144, 8.171], [5.296, 3.867, 12.132], [4.889, 4.062, 7.303], [7.313, 6.064, 13.798], [2.571, 5.163, 8.004], [4.986, 8.916, 5.775], [0.75, 9.864, 12.268], [1.615, 0.22, 9.158], [2.182, 2.026, 14.674], [0.806, 8.001, 5.283], [0.138, 6.085, 6.948], [6.625, 2.439, 6.152], [6.498, 9.467, 13.016], [7.996, 1.063, 10.335], [7.836, 4.679, 14.43], [8.102, 6.484, 12.457], [8.69, 5.981, 9.792], [3.479, 7.634, 11.131], [2.778, 10.134, 8.168], [0.689, 8.719, 11.189], [1.266, 2.675, 8.059], [3.678, 4.028, 8.37], [6.469, 0.862, 6.673], [4.02, 6.147, 11.406], [5.221, 9.974, 12.13], [7.775, 2.122, 12.714], [7.447, 4.266, 7.933], [7.717, 10.283, 6.617], [4.834, 8.659, 7.382], [3.55, 8.438, 5.089], [6.858, 0.22, 9.586], [1.484, 5.181, 6.778], [7.299, 7.582, 7.367], [0.674, 3.376, 9.437], [7.7, 9.425, 9.093], [10.085, 2.126, 11.552], [5.354, 0.035, 5.748], [4.176, 8.721, 12.072], [2.321, 7.546, 5.711], [0.547, 8.82, 16.47], [8.302, 4.031, 19.873], [3.961, 4.011, 23.477], [6.407, 7.505, 23.525], [7.758, 0.529, 19.942], [6.726, 5.753, 21.712], [7.843, 0.505, 21.992], [1.3, 3.854, 17.532], [4.006, 5.75, 21.516], [4.048, 2.567, 18.026], [5.474, 7.944, 19.156], [9.26, 9.253, 21.516], [7.844, 4.004, 21.998], [9.214, 7.505, 23.473], [3.96, 0.506, 23.468], [2.595, 7.502, 21.994], [6.402, 0.5, 23.517], [4.979, 1.985, 19.695], [4.245, 0.704, 15.929], [5.375, 3.991, 19.758], [3.633, 9.173, 19.176], [7.946, 7.503, 19.83], [9.208, 0.507, 23.469], [1.8, 0.973, 17.088], [2.373, 8.13, 15.708], [10.508, 5.753, 23.102], [3.073, 7.179, 19.81], [2.595, 4.004, 21.999], [5.26, 9.251, 23.096], [6.725, 2.255, 21.71], [1.48, 9.254, 21.714], [10.237, 3.898, 16.296], [9.326, 9.366, 14.49], [6.406, 4.0, 23.528], [10.637, 1.478, 19.064], [9.254, 2.258, 21.516], [5.257, 5.752, 23.104], [2.592, 0.505, 21.997], [4.005, 2.261, 21.518], [5.552, 4.04, 17.495], [7.846, 7.503, 21.998], [8.686, 2.202, 19.196], [1.476, 5.752, 21.707], [3.086, 0.81, 19.799], [6.599, 9.304, 16.855], [9.296, 5.536, 17.067], [8.786, 5.822, 19.079], [9.212, 4.011, 23.474], [4.008, 9.251, 21.512], [1.475, 2.254, 21.707], [5.378, 0.051, 18.833], [7.303, 0.745, 15.357], [4.072, 5.536, 18.079], [2.381, 3.984, 19.856], [5.922, 0.906, 16.841], [1.65, 9.218, 19.08], [10.507, 9.252, 23.103], [5.009, 5.999, 19.744], [1.157, 7.501, 23.524], [1.151, 0.505, 23.526], [5.257, 2.253, 23.103], [6.663, 5.66, 18.187], [1.155, 4.001, 23.524], [10.684, 6.195, 19.218], [3.964, 7.504, 23.466], [7.21, 9.275, 19.056], [10.506, 2.254, 23.101], [1.934, 5.72, 18.559], [6.621, 2.243, 18.368], [1.968, 2.338, 18.748], [6.731, 9.252, 21.704], [9.254, 5.755, 21.516], [8.972, 2.807, 17.37], [8.9, 9.552, 18.119], [9.965, 7.121, 15.54], [2.151, 10.016, 14.914], [4.532, 0.744, 12.783], [3.28, 4.944, 13.881], [3.664, 2.676, 12.972], [1.868, 7.556, 11.443], [5.492, 7.301, 16.851], [1.31, 7.272, 14.146], [3.657, 8.653, 17.256], [1.35, 5.51, 13.151], [9.673, 2.419, 14.909], [10.694, 5.017, 14.668], [7.723, 2.67, 14.596], [0.327, 10.041, 18.016], [5.179, 5.183, 15.813], [6.088, 2.801, 15.958], [7.44, 9.344, 14.712], [5.747, 6.092, 13.455], [1.703, 6.545, 16.788], [0.272, 0.542, 13.912]]}, "run_times": ["melt and quench of 2 cells with the learned potential PET-MAD, 64 runs (166 atoms): 3,130 to 5,239 s each on 4 vCPUs (AMD EPYC, Intel Xeon).", "r²SCAN relaxation in VASP, 128 runs (166 atoms): 823 to 12,157 s each on 16 vCPUs (AMD EPYC, Intel Xeon).", "HSE06 single point in VASP, 4 runs (166 atoms): 1,653 to 2,322 s each on 16 vCPUs (AMD EPYC, Intel Xeon)."]}